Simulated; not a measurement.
{"formula": "SnS2", "space_group": "P-3m1", "property": "point defect", "of": {"defect": "Fe on Sn's site"}, "method": {"name": "HSE06 supercell at one k-point, with the atoms relaxed from where r²SCAN+rVV10 left them after a search in PBEsol, and corrected for its size, with r²SCAN+rVV10's changes of energy in a larger supercell of 108 atoms", "program": "VASP 6.6.1, with our DFT code for the band gap and the permittivities, and pydefect 0.10.1 for the correction", "known_error": "Twelve levels of V to Ni in five semiconductors, none an oxide or halide, lay 0.2 eV too near the valence band on average and up to 0.75; those tests had no larger supercell and no relaxation in the hybrid."}, "notes": ["Charges from +4 to −4 were calculated, in a supercell of 54 atoms whose images lie 11.0 Å apart. There, at one mean-value k-point, away from Γ, VASP relaxed 49 defect structures with PBEsol, and then, with r²SCAN+rVV10, the best at each charge that the defect held. A relaxation stops, often at its first step in the second functional, once it is predicted to gain under 4 meV more in the first or 8 meV in the second, and that gain is counted. One that runs out of steps may have up to 50 meV left. The size correction (after Kumagai and Oba) uses a static permittivity of 5.6 to 17.0 by axis.", "Where Fe has a partly filled d or f shell, its levels are less sure, since its starting structures and spins are r²SCAN's, and a hybrid too can misplace such a shell.", "The remaining notes are on the crystal's structure and ground state.", "The gap in r²SCAN+rVV10 is typically 20 to 30% too narrow, by our tests."], "values": {"host_band_gap_eV": 2.4, "stable_charges": [4, 2, 0, -1], "further_charges_may_be_stable": true, "transition_levels": [{"charges": "+4/+2", "above_valence_band_eV": 0.44, "below_conduction_band_eV": 1.96}, {"charges": "+2/0", "above_valence_band_eV": 0.48, "below_conduction_band_eV": 1.92}, {"charges": "0/-1", "above_valence_band_eV": 1.37, "below_conduction_band_eV": 1.03}], "capture_of_a_carrier": {"charge_before": -1, "captures": "hole", "zero_phonon_line_eV": 1.37, "relaxation_energy_eV": 0.24, "mean_phonon_energy_meV": null, "huang_rhys_factor": null, "classical_barrier_to_nonradiative_capture_eV": null, "emission_peak_if_radiative_eV": 1.13, "emission_width_at_300_K_eV": 0.26}}, "structure": {"cell": {"a": 3.661, "c": 5.965}, "sites": [["Sn", "1a", 0, 0, 0], ["S", "2d", "1/3", "2/3", 0.2455]], "relaxed_in": "r²SCAN+rVV10", "starting_structure": "a calculated one from the Materials Project"}, "ground_state": {"method": "r²SCAN+rVV10", "program": "our DFT code", "energy_above_hull_meV_per_atom": 0, "magnetic_order": "none"}, "notes_on_the_results": {"notes": ["VASP then relaxed the perfect cell and eight of the defect's structures in HSE06, on the same lattice but without dispersion forces. The perfect cell's atoms moved by up to 0.02 Å, which gained 0.11 eV, and the defect's structures were given the same moves beforehand. The valence-band top is the perfect cell's highest level, moved by r²SCAN's step from its k-point to the true top. The gap of 2.40 eV is HSE06's by our DFT code on r²SCAN's structure, plus the 0.08 eV by which relaxing widened it at the cell's k-point. These values leave out spin–orbit coupling, which hardly changes the ground state's gap.", "With r²SCAN+rVV10, VASP also relaxed the states that are stable or nearly so in a larger supercell, of 108 atoms whose images lie 14.0 Å apart, and corrected them likewise. That changed their energies by +1.31 eV at +4, +0.93 eV at +3, +0.35 eV at +2, 0.00 eV at +1, +0.06 eV at 0, −0.02 eV at −1 and −0.20 eV at −2. HSE06 wasn't run in that cell, and its energies at those charges are given the same changes.", "As the Fermi level rises through the gap, the defect's charge goes from +4 to +2, then 0, then −1. (+4/+2) lies 0.44 eV above the valence-band top and 1.96 eV below the conduction-band bottom. It takes more than one electron at once, but there the charge +3 lies 0.03 eV higher, so near that a negative U isn't shown. (+2/0) lies 0.48 eV above the valence-band top and 1.92 eV below the conduction-band bottom. It takes more than one electron at once (negative U), and there the charge +1 lies 0.18 eV higher. (0/−1) lies 1.37 eV above the valence-band top and 1.03 eV below the conduction-band bottom.", "Counting from the valence-band top, the study from r²SCAN+rVV10's energies, in HSE06's gap of 2.32 eV on r²SCAN's structure, has (+4/+1) at 0.29 eV; (+1/0) at 0.55 eV; (0/−1) at 1.34 eV; (−1/−2) at 2.24 eV.", "At a charge of −1, with one unpaired electron and 82% of the atoms' spin on one Fe, it has 6 S at 2.37 Å, where Sn had 6 S at 2.56 Å. At a charge of 0, with two unpaired electrons and 79% of the atoms' spin on one Fe, it has 6 S at 2.38 Å, where Sn had 6 S at 2.56 Å. At a charge of +2, with two unpaired electrons and 79% of the atoms' spin on one Fe, it has 6 S at 2.32 to 2.45 Å, where Sn had 6 S at 2.56 Å, and lies 0.4 Å off the site, and 2 S atoms have moved 0.9 Å off their sites. At a charge of +4, with two unpaired electrons and 79% of the atoms' spin on one Fe, it has 6 S at 2.28 to 2.44 Å, where Sn had 6 S at 2.56 Å, and lies 0.6 Å off the site, and 5 S atoms have moved 0.8 to 0.9 Å off their sites.", "The defect's own relaxation in HSE06 gained 0.10 eV at +4, 0.09 eV at +3, 0.10 eV at +2, 0.10 eV at +1, 0.03 eV at 0, 0.03 eV at −1 and 0.07 eV at −2.", "At a charge of −1 the defect can capture a hole from the valence-band top, which frees 1.37 eV. The atoms then move, by 1.0 amu^½ Å in mass-weighted distance, and give 0.24 eV to phonons, so the emission peaks at 1.13 eV. Of that relaxation, 0.16 eV is the correction for the cell's size, mostly for the ions' polarisation beyond it. The motion and its forces are only those within the cell. They relax too little within the cell for the phonons' energy to be told from noise, but by a classical estimate the band is 0.26 eV wide at half its height at 300 K. As it came, that energy is 35 meV, for a Huang–Rhys factor of 6.7, which is only for information. The two states' parabolas cross 1.4 eV up, which is the classical barrier to capture without light. Any error in HSE06's gap passes into these energies. This isn't the light of a transition within Fe's own d or f shells, which wasn't calculated. With so little relaxation the barrier can't be told from noise either. In our one test, HSE06 put the emission of C in GaN 0.6 eV too low.", "At a charge of +4 and +3 the larger supercell changed the energy by far more than is usual, so the two cells may have relaxed to different structures, and the energies and levels there are less sure. Only the nearest neighbours are listed, so longer bonds may be left out."]}, "run_times": {"this_property": ["Our DFT code, r²SCAN single point, 2 runs (3 atoms): 4 s (196 k-points) and 5 s (700 k-points) on 4 vCPUs (AMD EPYC).", "Our DFT code, r²SCAN single point with band energies, 4 runs (3 atoms): from 3 s (196 k-points, bands at 32 k-points) to 4 s (288 k-points, bands at 4 k-points) on 4 vCPUs (AMD EPYC), summing to 15 s.", "Our DFT code, HSE06 single point with band energies (3 atoms, 196 k-points, bands at 6 k-points): 25 s on 16 vCPUs (AMD EPYC).", "Our DFT code, r²SCAN DFPT Γ-point phonons, permittivity and Born charges with their ground state (3 atoms, 243 k-points, 243-point k-mesh for the density and further k-points of its own for the field's response): 14 s on 4 vCPUs (AMD EPYC).", "pydefect, finite-size charge corrections, 73 runs: 2 to 4 s each on 4 vCPUs, summing to 2.8 min.", "Its runs, timed or not, include those on the perfect crystal, and the semilocal search for the defect's structures."]}}